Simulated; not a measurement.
{"formula": "AgPtO2", "space_group": "P2/m", "property": "point defect", "of": {"defect": "Cl on O's site", "site": ["O", "2n", 0.4119, 0.5, 0.769]}, "method": {"name": "r²SCAN supercell at one k-point, searched from several starting structures in PBEsol, relaxed in VASP, given its energies by single points in our DFT code, corrected for its size, and set against HSE06's band edges", "program": "VASP 6.6.1 for the supercells' structures, with our DFT code for their energies, our DFT code for the band edges and the permittivity, and pydefect 0.10.1 for the correction", "known_error": "Twenty donors' levels were 0.15 eV from measured ones on average, but the seven deeper than 0.1 eV were 0.4 off and the worst 1.4; formation energies were 0.5 eV off for Schottky and Frenkel pairs, nearly all in halides, and a like calculation of neutral oxygen vacancies was 0.8 eV off. All those tests but the oxygen vacancies' had VASP's energies for the supercells, and not our DFT code's. The cells weren't relaxed again in our DFT code, which would usually change the energies only slightly."}, "notes": ["Charges from +1 to −1 were calculated, in a supercell of 72 atoms whose images lie 10.8 Å apart. There, at one mean-value k-point, away from Γ, VASP relaxed twelve defect structures with PBEsol, and then, with r²SCAN, the best at each charge that the defect held. A relaxation stops, often at its first step in the second functional, once it is predicted to gain under 4 meV more in the first or 8 meV in the second, and that gain is counted. One that runs out of steps may have up to 50 meV left. The size correction (after Kumagai and Oba) uses a static permittivity of 12.5 to 16.0 by axis. Of two sites it is on the one that is lowest at a charge of +1, by 0.26 eV in PBEsol. Its other charges were started only there, and on another site its levels may differ.", "Only the nearest neighbours are listed, so longer bonds may be left out.", "The remaining notes are on the crystal's structure and ground state.", "r²SCAN puts Cu's and Ag's filled d levels too high, so such a compound's gap is typically 0.8 to 1.5 eV too narrow, and can close."], "caution": "Some of these results are doubtful; see the notes after them.", "values": {"host_band_gap_eV": 1.66, "stable_charges": [1, 0], "transition_levels": [{"charges": "+1/0", "above_valence_band_eV": 1.61, "below_conduction_band_eV": 0.04, "kind": "shallow donor"}], "formation_energy_with_fermi_level_at_valence_band_top_eV": {"+1": 1.19, "0": 2.8, "-1": 4.54}, "formation_energy_with_fermi_level_in_mid_gap_eV": 2.02, "growth_for_these_energies": {"chemical_potentials_from_elements_at_0_K_eV": {"Cl": -1.28, "O": -0.86}, "in_equilibrium_with": ["the phases into which the crystal would decompose, in its place", "elemental Ag", "solid AgPt₃O₆ from Alexandria", "solid AgCl from the Materials Project", "solid PtAg₇ from Alexandria"]}}, "structure": {"cell": {"a": 6.244, "b": 3.091, "c": 6.358, "beta": 117.71}, "sites": [["Ag", "1a", 0, 0, 0], ["Ag", "1c", 0, 0, 0.5], ["Pt", "1d", 0.5, 0, 0], ["Pt", "1h", 0.5, 0.5, 0.5], ["O", "2m", 0.2666, 0, 0.3667], ["O", "2n", 0.4119, 0.5, 0.769]], "relaxed_in": "r²SCAN", "starting_structure": "a calculated one from the Materials Project"}, "ground_state": {"method": "r²SCAN", "program": "our DFT code", "energy_above_hull_meV_per_atom": 23, "magnetic_order": "none"}, "notes_on_the_results": {"notes": ["Aligned by the mean electrostatic potential, HSE06's valence-band top lies 0.74 eV below r²SCAN's, and its conduction-band bottom 0.33 eV above r²SCAN's, whose gap is 0.59 eV with the supercell's settings. These values leave out spin–orbit coupling, which hardly changes the ground state's gap. Unless it is said below, a deep level stays put while those edges move, so its depth changes by that edge's shift.", "The formation energies and levels are from single points in our DFT code with r²SCAN, at the same k-point, on the structures that VASP relaxed: the perfect cell's and the defect's at charges of +1 and −1. The elements' energies are our DFT code's too, as the chemical potentials are. The structures, the spins, the orbitals that decide which states count and the band masses are VASP's. So are r²SCAN's own gap and band edges above.", "The level (+1/0) is shallow: no deeper state of its electron was found by a search that began in PBEsol, and a hydrogen-like model with a calculated band mass of 0.64 free-electron masses binds it by roughly 0.045 eV. No negative state was found to be stable in the gap (though the crossing (+1/−1) lies only 0.02 eV inside the conduction band).", "At a charge of +1, it has 3 Pt at 2.24 to 2.31 Å, where O had 3 Pt at 2.02 Å, and lies 0.4 Å off the site.", "At a charge of −1 it or the atoms near it can rearrange, but the best such structure that was found misses being stable by 0.08 eV where it comes nearest: it has 3 Pt at 2.24 to 2.27 Å, where O had 3 Pt at 2.02 Å, and lies 0.4 Å off the site, and 2 O atoms have moved 0.6 to 0.7 Å away from the defect's site.", "By these energies the crystal can't form from O₂ at 1000 K and 1 bar (−1.10 eV for O), so, of the growths that its competing phases allow, the one that needs the least of that gas is taken, whether or not it is the best. These energies put the crystal 23 meV per atom above its competing phases of other formulas, which is within the functional's error, so it is taken as level with them, which narrows the chemical potentials' range or fixes them.", "This method can miss carriers that trap themselves on low-spin Co in its oxides, so it may miss one on Pt here, and a shallow level may in truth be deep. At a charge of −1 the extra electrons spread widely from each of the search's usual starting structures that settled in PBEsol, whose conduction band lies too low. So four distorted starting structures were relaxed again at a k-point where that band lies 0.31 eV higher. The lowest structure that kept those electrons localised was relaxed in r²SCAN at the usual k-point, and kept them there too.", "The remaining notes are on the crystal's structure and ground state.", "Learned potentials relaxed some other structures of this formula and put them higher, and DFT didn't calculate them, so one may still be lower."]}, "run_times": {"this_property": ["Our DFT code, r²SCAN single point, 4 runs: from 9 s (8 atoms, 96 k-points) to 69 s (72 atoms, 1 k-point) on 4 vCPUs (Intel Xeon), summing to 3.4 min.", "Our DFT code, HSE06 single point with band energies (8 atoms, 150 k-points, bands at 5 k-points): 88 s on 16 vCPUs (AMD EPYC).", "Our DFT code, r²SCAN single point with band energies (8 atoms, 192 k-points, bands at 4 k-points): 9 s on 4 vCPUs (Intel Xeon).", "Our DFT code, r²SCAN DFPT Γ-point phonons, permittivity and Born charges with their ground state (8 atoms, 200 k-points, further k-points of its own for the field's response): 5 s on one H100 GPU.", "pydefect, finite-size charge corrections, 14 runs: 2 s each on 4 vCPUs (AMD EPYC), summing to 28 s.", "Its runs, timed or not, include those on the perfect crystal, and any on an element, but not those behind its hull of competing phases."]}}